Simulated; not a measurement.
{"material": "amorphous Ti₇₀Si₁₅Ge₉La₆ oxide", "family": "optical oxide films and glasses", "design": {"base": "Ti", "second": "Ge", "second_percent": 9, "third": "Si", "third_percent": 15, "fourth": "La", "fourth_percent": 6}, "nominal_atomic_percent": {"Ge": 3.03, "La": 2.02, "O": 66.33, "Si": 5.05, "Ti": 23.57}, "method": "The learned potential PET-MAD-S 1.6 cooled 6 melts of about 99 atoms (starting temperature 2700 to 3300 K) at 60 to 72 K/ps, with its pressure corrected to DFT's, to 45% of their starting temperature, and then to 300 K in a few ps. r²SCAN+rVV10 then relaxed each glass's atoms and volume at 0 K. Springs kept the hot anions from pairing. So fast a quench leaves more disorder than a real glass has, and the composition may really crystallise or unmix. VASP then calculated the cells in r²SCAN+rVV10 at one k-point, without spin. A learned potential proposes how the ions follow a strain or a field, and directions in which it slides are pinned. That can leave one cell's modulus a fifth too high. The moduli are Voigt's averages, an upper bound. Neighbours are counted within 1.32 times the cation's usual distance to its three nearest anions, and their means are over the cations. The mean bond length averages each kind of bond's median. The formation energy is from the elements' crystals and molecules, with no correction. The electrons' responses are plain r²SCAN's. The spectrum is of independent electrons on a finer mesh, with the empty bands raised by HSE06's shift. Tauc's line is fitted where α is 30,000 to 200,000 per cm, and no gap is given where it ends well below the cells' lowest transitions. The index is at 633 nm, from ε∞ in a finite field, with that spectrum's dispersion.", "check_against_measurements": {"summary": "Against measurements on dense films and bulk glasses of oxides and oxynitrides, this method's mean error, and its root-mean-square error in a change, were: density 1% low and 5% (45 cases); Young's modulus 18% low and 21% (29 cases); index 1% high and 3% (34 cases); dielectric constant κ 3% low and 37% (76 cases); Tauc gap 13% low and 23% (31 cases, and 1 with no value). Over amorphous materials of all sorts, they were 1% high and 2% for 50 bond lengths, and 1% high and 13% for 53 coordination numbers. No formation energy or thermal conductivity was compared.", "properties": {"density": {"bar": "met", "least_change_taken_as_resolved": "12%"}, "Young's modulus": {"bar": "missed, with an error in a change of 21% (23% among films), against a bar of 11% and 64% for predicting no change", "least_change_taken_as_resolved": "26%"}, "refractive index": {"bar": "missed, with an error in a change of 4.1% among films, against a bar of 3.5% and 19% for predicting no change", "least_change_taken_as_resolved": "7%"}, "dielectric constant κ": {"bar": "missed, with an error in a change of 37% (45% among films), against a bar of 15% and 90% for predicting no change", "least_change_taken_as_resolved": "57%"}, "Tauc gap": {"bar": "missed, with an error in a change of 23%, against a bar of 9% and 39% for predicting no change", "least_change_taken_as_resolved": "26%"}, "mean bond length": {"bar": "missed, with an error in a change of 2.7% among films, against a bar of 2% and 22% for predicting no change", "least_change_taken_as_resolved": "4%"}, "mean coordination number": {"bar": "missed, with an error in a change of 13% (15% among films), against a bar of 10% and 69% for predicting no change", "least_change_taken_as_resolved": "17%"}}}, "density_g_per_cm3": {"mean": 3.83, "standard_error": 0.028, "cells": 6}, "youngs_modulus_gpa": {"mean": 89.786, "standard_error": 3.42, "cells": 6}, "refractive_index": {"mean": 2.144, "standard_error": 0.009, "cells": 4}, "static_dielectric_constant": {"mean": 20.591, "standard_error": 0.909, "cells": 4}, "tauc_gap_ev": {"mean": 4.253, "standard_error": 0.045, "cells": 4}, "mean_coordination": {"mean": 5.33, "standard_error": 0.03, "cells": 6}, "mean_bond_length_angstrom": {"mean": 1.939, "standard_error": 0.003, "cells": 6}, "formation_energy_ev_per_atom": {"mean": -3.127, "standard_error": 0.003, "cells": 6}, "neighbours": {"Ge": {"O": {"number": 4.5, "median_distance_angstrom": 1.776}}, "La": {"O": {"number": 8.0, "median_distance_angstrom": 2.555}}, "O": {"Ge": {"number": 0.206, "median_distance_angstrom": 1.776}, "La": {"number": 0.244, "median_distance_angstrom": 2.555}, "Si": {"number": 0.305, "median_distance_angstrom": 1.627}, "Ti": {"number": 1.952, "median_distance_angstrom": 1.927}}, "Si": {"O": {"number": 4.0, "median_distance_angstrom": 1.627}}, "Ti": {"O": {"number": 5.493, "median_distance_angstrom": 1.927}}}, "spectrum": {"note": "Near and below the gap it includes the defect states that so fast a quench leaves.", "photon_energy_ev": [3.3, 3.8, 4.3, 4.8, 5.3, 5.8, 6.3, 6.8, 7.3], "epsilon_2": [0.0, 0.0, 0.049, 1.298, 3.784, 5.19, 5.155, 4.802, 4.448]}, "notes_on_the_results": {"remarks": ["HSE06's highest filled and lowest empty levels at Γ, which may be a defect's, lie 4.15, 4.31, 4.32, 4.37 eV apart in the cells. It puts the six levels on each side of the gap 1.22 eV further apart, on average, than r²SCAN does.", "Tauc's line is fitted to the cells' mean r²SCAN spectrum of independent electrons, raised by that much, where α is 30,000 to 200,000 cm⁻¹. α first reaches 10,000 cm⁻¹ at 4.40 eV and 100,000 cm⁻¹ at 4.80 eV.", "The cells' own indices are 2.121, 2.163, 2.155, 2.136, and those cells' mean density is 3.794 g/cm³."]}, "run_times": ["melt and quench on the learned potential PET-MAD-S 1.6, 6 runs (98 to 101 atoms): 3,969 to 5,266 s each on 4 vCPUs (AMD EPYC, Intel Xeon).", "r²SCAN+rVV10 relaxation in VASP, 6 runs (98 to 101 atoms): 517 to 8,146 s each on 16 vCPUs (AMD EPYC, Intel Xeon).", "r²SCAN response to a field in VASP, 4 runs (98 to 101 atoms): 1,509 to 2,086 s each on 16 vCPUs (AMD EPYC, Intel Xeon).", "r²SCAN+rVV10 force constants in VASP, 4 runs (98 to 101 atoms): 1,121 to 1,933 s each on 16 vCPUs (AMD EPYC, Intel Xeon).", "r²SCAN+rVV10 elastic constants in VASP, 6 runs (98 to 101 atoms): 2,602 to 4,792 s each on 16 vCPUs (AMD EPYC, Intel Xeon).", "HSE06 levels in VASP, 4 runs (98 to 101 atoms): 204 to 442 s each on 16 vCPUs (AMD EPYC, Intel Xeon).", "r²SCAN optical spectrum in VASP, 4 runs (98 to 101 atoms): 623 to 1,126 s each on 16 vCPUs (AMD EPYC, Intel Xeon)."]}